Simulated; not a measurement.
{"property": "how strain changes a point defect's energies", "host": "θ-phase CuAl2", "formula": "CuAl2", "defect": "Zr on a site of Al", "symbol": "Zr_Al", "method": "Plane-wave PAW DFT, in a supercell of 96 sites with 6×6×6 k-points, Methfessel–Paxton smearing of 0.2 eV and the defect's own symmetry, at 0 K and without vibrations, dispersion or spin–orbit coupling. It started on that site and was rattled and relaxed, and no other site was searched. PBEsol relaxed the atoms to 0.005 eV/Å without strain, and to 0.01 at each strain of the series. r²SCAN and RPBE each moved the atoms again, without strain. Each method has its own lattice and elastic constants, and its cutoff's middle is 390 eV in PBEsol, 450 eV in r²SCAN and 390 eV in RPBE. Each relaxed cell was searched for lower electronic states of that symmetry. A strained one starts from the unstrained structure and magnetic order, so another form may come lower under strain. Dipoles come from the stress less the perfect supercell's, averaged over the defect's own symmetry.", "known_error": "On about 4×4×4 k-points the main method (PBEsol, or RPBE in Fe, Co and Ni) missed 63 measured volumes of solutes and vacancies in elemental metals by just over 25% of their mean size on average, with every clear sign right, which narrowly fails a mark that was set beforehand. It was worst in iron and for both vacancies that were checked, whose contractions came out about twice the measured ones. No compound was checked. The series' departures from straight lines depend on the k-mesh, and are unsure.", "definitions": "Strain and stress are positive in tension. The conventional cell's a lies along x and its b in the plane of x and y, and tensors are listed as xx, yy, zz, yz, xz and xy. The elastic dipole is minus the formation energy's slope in the strain, with the atoms' chemical potentials fixed. The relaxation volume is that energy's slope in the pressure, where 1 Å³ is 6.24 meV/GPa. It's the crystal's change of volume at a fixed number of sites. An atom's listed neighbours are only its nearest, and may leave out bonds that are over about a tenth longer. Under biaxial strain the crystal is a film on the named plane with a free face, and under uniaxial stress a bar along the named direction with free sides, both by linear elasticity.", "notes": ["In this host the slopes under biaxial strain or uniaxial stress may depend on the k-mesh. In three of eight repeats on a finer k-mesh in non-cubic metals, a single defect's slope under biaxial strain or uniaxial stress moved by 12 to 17%, while its volume held."], "host_crystal": {"space_group": "I4/mcm", "a_b_c_Å": {"PBEsol": [5.999, 5.999, 4.818], "r²SCAN": [6.001, 6.001, 4.8], "RPBE": [6.107, 6.107, 4.913]}, "volume_per_atom_Å3": {"PBEsol": 14.45, "r²SCAN": 14.4, "RPBE": 15.27}, "bulk_modulus_GPa": {"PBEsol": 109, "r²SCAN": 114, "RPBE": 94}, "elastic_constants_in_PBEsol_GPa": {"C11": 186, "C12": 78, "C13": 65, "C33": 194, "C44": 33, "C66": 54}}, "structure_in_PBEsol": {"point_group_within_0.04_Å": "mm2", "in_words": "One Zr has 7 Al at 2.78 to 3.04 Å and 4 Cu at 2.84 Å, and lies 0.62 Å from a site of Al, which in the perfect crystal has 5 neighbours at a mean 2.59 Å. The host's other largest moves are Al by 0.70 Å.", "nearest_atoms_Å": ["Zr 0.00 0.00 0.00", "Al -1.96 -1.96 0.00", "Cu -0.55 2.52 1.20", "Cu -0.55 2.52 -1.20", "Cu 2.52 -0.55 -1.20", "Cu 2.52 -0.55 1.20", "Al 0.47 -1.45 2.48", "Al -1.45 0.47 2.48", "Al -1.45 0.47 -2.48", "Al 0.47 -1.45 -2.48", "Al 1.60 -2.59 0.00", "Al -2.59 1.60 0.00"]}, "Bader_charges_and_volumes_in_PBEsol": "Zr +1.01 e and 16.6 Å³; the perfect host's Al +0.90 e and 11.9 Å³; the perfect host's Cu -1.81 e and 19.5 Å³", "elastic_dipole_eV": {"PBEsol": [1.3, 1.3, 9.1, 0.0, 0.0, -2.2], "r²SCAN": [2.0, 2.0, 12.4, 0.0, 0.0, -2.2], "RPBE": [1.3, 1.3, 8.6, 0.0, 0.0, -1.8]}, "relaxation_volume_Å3": {"PBEsol": 5.8, "r²SCAN": 7.8, "RPBE": 6.5}, "slopes_of_the_formation_energy": {"meV_per_%_of_biaxial_strain": {"(0 0 1)": {"PBEsol": 35, "r²SCAN": 43, "RPBE": 29}}, "meV_per_%_of_strain_under_uniaxial_stress": {"[1 0 0]": {"PBEsol": 11, "r²SCAN": 14, "RPBE": 9}}}, "agreement_of_the_methods": "Each of the defect's volumes and slopes has 3 methods. Of the 3 that aren't close to zero, they agree on every sign, and their range is a median 32% of the largest size.", "series_in_PBEsol": {"hydrostatic_pressure": {"volume_change_%": [-1.5, 0.0, 1.5], "pressure_GPa": [1.69, 0.0, -1.58], "defect": {"change_in_formation_energy_meV": [62, 0, -57], "mean_distance_from_Zr_to_its_7_nearest_Al_Å": [2.919, 2.932, 2.947]}}, "biaxial_strain_on_(0 0 1)": {"strain_%": [-2.0, -1.0, 0.0, 1.0, 2.0], "stress_GPa": [-4.53, -2.26, 0.0, 2.13, 4.16], "volume_change_per_unit_strain": 1.33, "defect": {"change_in_formation_energy_meV": [-24, -27, 0, 33, 47], "mean_distance_from_Zr_to_its_7_nearest_Al_Å": [2.914, 2.923, 2.932, 2.943, 2.963]}}, "uniaxial_stress_along_[1 0 0]": {"strain_%": [-1.0, 0.0, 1.0], "stress_GPa": [-1.43, 0.0, 1.45], "volume_change_per_unit_strain": 0.44, "defect": {"change_in_formation_energy_meV": [-11, 0, 10], "mean_distance_from_Zr_to_its_7_nearest_Al_Å": [2.929, 2.932, 2.935]}}}, "run_times": ["PBEsol relaxation, in the DFT code (96 atoms): 31 s on 32 vCPUs (Intel Xeon).", "PBEsol relaxation and search for lower states of the perfect supercell, in the DFT code (96 atoms): 37 s on 32 vCPUs (AMD EPYC).", "PBEsol relaxation and search for lower states, in the DFT code (96 atoms): 237 s on 32 vCPUs (AMD EPYC).", "PBEsol relaxations and searches for lower states under strain of the perfect supercell, in the DFT code, 3 runs (96 atoms): 70 to 139 s each on 32 vCPUs (AMD EPYC).", "PBEsol relaxations and searches for lower states under strain, in the DFT code, 3 runs (96 atoms): 825 to 1,270 s each on 32 vCPUs (Intel Xeon).", "r²SCAN relaxation and search for lower states of the perfect supercell, in the DFT code (96 atoms): 51 s on 32 vCPUs (AMD EPYC).", "r²SCAN relaxation and search for lower states, in the DFT code (96 atoms): 402 s on 32 vCPUs (AMD EPYC).", "RPBE relaxation and search for lower states of the perfect supercell, in the DFT code (96 atoms): 33 s on 32 vCPUs (AMD EPYC).", "RPBE relaxation and search for lower states, in the DFT code (96 atoms): 206 s on 32 vCPUs (AMD EPYC)."]}